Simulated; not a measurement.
{"formula": "MgCo5Ga4", "space_group": "P4/mmm", "property": "plasma frequency and Fermi velocity", "method": {"name": "r²SCAN", "program": "The DFT code and BoltzTraP2 26.3.1", "known_error": "In our tests on 28 metals, its plasma frequencies missed the measured ones by 13% in the median and were mostly too high, most of all in the magnets Fe and FeSn, at 1.7 and 2.6 times the measured."}, "notes": ["BoltzTraP2 interpolated the bands from 2757 irreducible k-points. The sums over the Fermi surface are at 300 K, without spin–orbit coupling. The plasma frequency is Drude's, unscreened. All electrons are taken to have one mean free path λ, which isn't calculated. Correlations that make electrons heavier are left out.", "These are the figures of the magnetic order that is given, and can change much with that order.", "The remaining notes are on the crystal's structure and ground state.", "r²SCAN puts the magnetic metals Cr, Fe and Co too low in energy beside many of their compounds, so one that has been made can seem unstable, most of all where that element is among its competing phases.", "r²SCAN can give a metal moments that are too large, or that the real one lacks, and can choose the wrong order."], "caution": "The crystal's structure or ground state is in some doubt; see the notes after the results.", "structure": {"cell": {"a": 2.91, "c": 14.324}, "sites": [["Mg", "1a", 0, 0, 0], ["Co", "1d", 0.5, 0.5, 0.5], ["Co", "2h", 0.5, 0.5, 0.1145], ["Co", "2h", 0.5, 0.5, 0.3058], ["Ga", "2g", 0, 0, 0.2043], ["Ga", "2g", 0, 0, 0.4018]], "relaxed_in": "r²SCAN", "starting_structure": "a calculated one from the Alexandria database"}, "values": {"plasma_frequency_eV": 3.16, "rms_fermi_velocity_1e5_m_per_s": 4.13, "resistivity_times_mean_free_path_1e-16_ohm_m2": 21.6, "lowest_plasma_frequency_eV": 2.66, "highest_plasma_frequency_eV": 3.38, "resistivity_times_mean_free_path_along_best_axis_1e-16_ohm_m2": 18.9, "resistivity_times_mean_free_path_along_worst_axis_1e-16_ohm_m2": 30.3}, "ground_state": {"method": "r²SCAN", "program": "dft", "energy_above_hull_meV_per_atom": 60, "magnetic_order": "antiferromagnetic"}, "notes_on_the_results": {"notes": ["The plasma frequency is 3.38 eV in the ab plane and 2.66 along c, with a root mean square of 3.16. On their own k-mesh, these sums have 0.27 states per eV and atom at the Fermi level.", "The resistivity times λ is 18.9 × 10⁻¹⁶ Ω m² in the ab plane and 30.3 along c, with a harmonic mean of 21.6.", "The remaining notes are on the crystal's structure and ground state.", "In its magnetic order, a distortion strains the crystal by up to 2.0%, which is averaged out in the structure that is given."]}, "run_times": {"this_property": ["r²SCAN single point with band energies, 18 runs (20 atoms, 392 k-points, spin-polarised): from 38 s (bands at 70 k-points) to 1.9 min (bands at 320 k-points) on 16 vCPUs (AMD EPYC), summing to 28 min.", "BoltzTraP2, band interpolation and Boltzmann transport, 5 runs (20 atoms, 20 bands): from 4 s (162 irreducible k-points) to 60 s (2,757 irreducible k-points) on 4 vCPUs (AMD EPYC), summing to 90 s.", "Together these used 7.6 vCPU-hours."]}}